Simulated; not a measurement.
{"formula": "Ba2TiVO6", "space_group": "I4/mmm", "property": "magnetic ordering temperature, exchange couplings and magnons", "method": {"name": "r²SCAN+U (U = 1.4 eV on Ti and 1 eV on V) fit to collinear orders' energies, with a classical Monte Carlo", "program": "The DFT code and UppASD 6.0.2", "known_error": "On oxides and fluorides with a U it was mostly too low, and came within a quarter of the measured ordering temperature for 7 of 9 in our first test but only 1 of 11 in a second, where it gave 0.1 to 2 times the measured one, and it was far too high for a ferromagnetic iodide."}, "notes": ["The couplings are from the energies of collinear orders, with the relaxed crystal held. 14 runs were made, in cells of up to 40 atoms. The k-meshes have 36 to 75 points.", "The Curie–Weiss temperature is much rougher than an ordering temperature, and can have the wrong sign where couplings compete.", "A coupling's neighbours are the number of such pairs that an atom of its first site has, on average.", "With the same couplings, quantum spins S would have mean-field and Curie–Weiss temperatures (S + 1)/S times as large as these classical ones.", "With a U the couplings and magnons may still be too strong. Classical spins order too low, which can hide that in the temperature.", "The remaining notes are on the crystal's structure and ground state.", "r²SCAN+U can choose the wrong magnetic order, or give one to a crystal that really has none.", "A U can give moments to a compound with one d electron that really has none, as it does the metal SrVO₃, and VO₂, whose ions really pair."], "caution": "Some of these results are doubtful; see the notes after them.", "structure": {"cell": {"a": 5.67, "c": 7.851}, "sites": [["Ba", "4d", 0, 0.5, 0.25], ["Ti", "2a", 0, 0, 0], ["V", "2b", 0, 0, 0.5], ["O", "4e", 0, 0, 0.263], ["O", "8h", 0.2454, 0.2454, 0]], "relaxed_in": "r²SCAN+U (U = 1.4 eV on Ti and 1 eV on V)", "starting_structure": "a calculated one from the Alexandria database"}, "values": {"neel_temperature_K": 23, "mean_field_temperature_K": 57, "curie_weiss_temperature_K": -58, "model_keeps_the_order": true, "magnon_bandwidth_meV": 30, "fastest_magnon_speed_km_per_s": 18, "mean_spins_with_what_they_induce_μB": {"V": 1.0}, "chief_couplings": [{"pair": "V–V", "distance_Å": 5.61, "neighbours": 8, "spins": "half opposed", "J_meV": 0.04}, {"pair": "V–V", "distance_Å": 5.67, "neighbours": 4, "spins": "opposed", "J_meV": -3.78}, {"pair": "V–V", "distance_Å": 8.02, "neighbours": 4, "spins": "parallel", "J_meV": -0.08}]}, "ground_state": {"method": "r²SCAN+U", "program": "dft", "energy_above_hull_meV_per_atom": 46, "magnetic_order": "antiferromagnetic"}, "notes_on_the_results": {"notes": ["They are fitted to E = −Σ J e·e over pairs of unit vectors, so a positive J favours parallel spins. There are 4 couplings, out to 8.0 Å, which take in those of longer bonds. Of the couplings, 1 is too small to tell from none, and taken as none. The fit misses the energies by 0.05 meV per spin, where those energies span 15 meV per spin.", "All of one atom's couplings add up to: V +14.8 meV. In such a sum each counts as positive where it favours this order. In the model, parallel spins lie 15 meV per spin above this order, with the structure held.", "In the model this order is stable against every small turn, so no spiral, canting or other order lies lower.", "In one direction its order has next to no stiffness, since its layers or chains are hardly coupled or since couplings cancel, and a lone layer or chain of such spins never quite orders. So the Monte Carlo's figure is only an estimate: the temperature at which the order spreads across the finite sample that was simulated, or across one of its layers. Whether and where the real crystal orders would depend on its anisotropy and on quantum fluctuations, which are left out.", "The magnons are from linear spin-wave theory without anisotropy. The long waves' speed in the slowest direction couldn't be settled.", "The remaining notes are on the crystal's structure and ground state.", "The lowest calculated mixture of competing phases rests on the fitted energy of V, with which that metal's compounds are usually off by 0.1 eV for each of its atoms, and seldom by over 0.3. Alloys and other metal-rich compounds of V are left out in r²SCAN+U, and one of them might lower the mixture."]}, "run_times": {"this_property": ["r²SCAN+U single point, 4 runs (20 atoms, 72 k-points, spin-polarised): 25 to 33 s each on 4 vCPUs (AMD EPYC), summing to 1.9 min.", "r²SCAN+U single point, 10 runs (spin-polarised): from 16 s (20 atoms, 75 k-points) to 27 s (40 atoms, 36 k-points) on 16 vCPUs (AMD EPYC), summing to 3.3 min.", "UppASD, classical Heisenberg Monte Carlo temperature scan with the model's ground state and spin waves (2 spins and 16 couplings per cell, supercells of some thousands of spins): 57 s on 16 vCPUs (AMD EPYC).", "Together these used 75 vCPU-minutes."]}}